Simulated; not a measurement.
{"property": "adsorption energy", "adsorbate": "C6H6", "adsorbate_name": "benzene", "adsorbate_formula": "C6H6", "surface": "bare cubic TaN(100), distorted", "series": ["Adsorption of substituted benzenes on bare cubic TaN(100), distorted, changing the substituent", "Adsorption of aromatic rings on bare cubic TaN(100), distorted, changing the ring", "Adsorption of C6H6 on the bare (100) faces of cubic nitrides and carbides, changing the compound"], "definition": "The energy of the slab with one adsorbate, less those of the relaxed clean slab and the free adsorbate, so that a negative one means binding. It has no zero-point, thermal or spin–orbit term.", "method": "Plane-wave PAW DFT, with a dipole correction and Gaussian smearing of 0.2 eV, extrapolated to none. r²SCAN+rVV10 relaxed the slabs at a cutoff of 570 eV with a Γ-centred 3×3 mesh. rev-vdW-DF2 and vdW-DF2 each relaxed the lowest structure and its references again, with no search of its own (so a looser form may be lower in it) and with the slab scaled to its own lattice, at 510 eV (570 for vdW-DF2). The free adsorbate is in a box, at Γ with 0.01 eV of smearing, relaxed from a conformer that the learned potential OrbMol chose. The DFT code's cutoffs are the middle of a smooth edge, and its single points have its search for lower electronic states. The slab's runs have no spin.", "slab": "The slab was cut from the bulk crystal, with 3 atomic layers. The lowest is held at the bulk's places. The best arrangements from annealing with the learned potential PET-MAD-S were at most 0.01 eV lower in DFT. Its cell has 48 Ta and 48 N, and one adsorbate on one side, which is 0.65 per nm².", "search": "The learned potential PET-MAD with D3 and another learned potential proposed poses from 240 starts and 64 further moves. DFT took a few steps in 5 trials, and went on to relax 1. The search was for the whole molecule, and didn't look for its reactions, whose products may lie much lower. Starts were put in contact, so a barrier may lie between the gas and a structure here.", "known_errors": "Against 5 measured energies of small molecules on RuO₂, IrO₂ and TiN, r²SCAN+rVV10 failed our check. It missed them by 0.47 eV on average (41% of their mean), mostly binding too strongly. The other methods' errors in the energies were 31% in rev-vdW-DF2, 17% in vdW-DF2 and 36% in RPBE. Against the RPA on its own structures, on Cu, Ru, Mo and TiN, r²SCAN+rVV10 bound molecules more strongly by 0.42 eV on average (44%, in 38 cases), and atoms and radicals by 0.45 eV (12%, in 17). rev-vdW-DF2 did so by 21% and 13%. In 70 random cases, two searches that were at least as thorough as this one differed by over 0.05 eV in five (by up to 1.2 eV, or about 50%), and in a sixth only one of them found a minimum with the molecule whole. So a lower structure is missed in a few per cent or more. In 25 cases, 1.3 to 2 times the area moved the energy by 0.02 eV on average (1%), and 0.19 at most. On ten metallic faces two more held layers moved CO's and O's energies by 0.06 eV on average (2%), and by 0.13 at most. ", "notes": ["Real cubic TaN has vacancies. This perfect, thin slab distorts, which lifts one top N in four and lowers the energy by about 0.17 eV for each top Ta. That pattern is this cell's, not a measured one, and an adsorbate can change it.", "The energies here count from a higher, metastable form."], "adsorption_energy_eV": {"r²SCAN+rVV10": -1.95, "rev-vdW-DF2": -1.72, "vdW-DF2": -0.8}, "agreement": "The 3 functionals agree on the sign. They span 1.15 eV, or 59% of r²SCAN+rVV10's value.", "log10_of_the_desorption_rate_per_s": {"about": "Only an estimate, which takes the binding energy for the barrier. Its prefactor of 1e16 per second is assumed, and could be off by two or three powers of ten. Each 0.1 eV of error in the energy is about another, and r²SCAN+rVV10 mostly binds too strongly, so the true rate is probably higher, and may lie outside the range. A reaction may come first.", "150 °C": {"r²SCAN+rVV10": -7, "range_over_the_functionals": [-7, 6]}, "300 °C": {"r²SCAN+rVV10": -1, "range_over_the_functionals": [-1, 9]}}, "in_r²SCAN+rVV10": {"geometry": {"about": "A bond here is a distance within 0.4 Å of the sum of two covalent radii, or 0.3 Å with H.", "binding": "6 of its C are each bonded to 1 Ta of the surface.", "bonds_to_the_surface": {"adsorbate C (which had bonds to 2 C and 1 H) to surface Ta (which had 5 N among its neighbours)": {"ang": [2.29, 2.31, 2.68, 2.68, 2.79, 2.82], "bond_index_ICOBI": [0.57, 0.56, 0.2, 0.18, 0.17, 0.15]}}, "height_of_its_lowest_C_over_the_outermost_N_ang": 1.79, "its_most_changed_bonds_free_and_adsorbed_ang": {"C–C": [[1.39, 1.49], [1.39, 1.49], [1.39, 1.485], [1.39, 1.485]], "C–H": [[1.083, 1.095], [1.083, 1.094], [1.083, 1.087], [1.083, 1.087]]}, "largest_move_in_the_slab_but_for_H_ang": {"N": 0.29}, "shortest_distance_to_its_periodic_images_ang": 7.79}, "parts_of_the_energy_eV": {"straining_the_slab": 0.89, "straining_the_adsorbate": 2.15, "joining_the_two_in_those_shapes": -4.99}, "rVV10's_term_within_the_whole_eV": -0.65, "bader_charges_e": {"net_on_the_adsorbate's_atoms": -0.97, "at_its_closest_bonds_before_and_after": {"adsorbate C (which had bonds to 2 C and 1 H)": [-0.01, -0.28], "surface Ta (which had 5 N among its neighbours)": [1.81, 2.0]}}, "dipole_of_the_free_adsorbate_debye": 0.0, "work_function_clean_and_covered_eV": [3.35, 3.28], "d_band_centre_of_the_clean_site_from_the_fermi_level_eV": {"Ta": 0.54}, "structure": {"about": "In Å, from the slab's nearest atom, with z along the outward normal.", "cell_ang": [[12.409, 0.0, 0.0], [0.0, 12.409, 0.0], [0.0, 0.0, 26.0]], "adsorbate": ["C -2.64 2.58 2.16", "C -2.93 1.15 2.43", "C -1.99 0.17 2.40", "C -0.54 0.45 2.18", "C -0.23 1.88 2.39", "C -1.19 2.87 2.35", "H -3.26 3.25 2.77", "H -3.94 0.90 2.74", "H -2.27 -0.84 2.71", "H 0.09 -0.20 2.79", "H 0.78 2.15 2.70", "H -0.90 3.88 2.63"], "nearest_atoms_of_the_slab": ["Ta 0.00 0.00 0.00", "Ta -3.23 3.02 -0.03", "N -4.73 1.48 0.27", "Ta -0.01 2.96 -0.05", "N 1.62 1.49 0.23", "N -1.63 1.49 -0.17", "Ta -3.21 -0.07 -0.09", "N -1.64 4.64 -0.04", "N -1.63 -1.65 -0.02", "N 1.43 -1.62 0.31", "N -4.76 4.60 0.22", "N 1.42 4.60 0.33", "N -4.76 -1.62 0.25", "Ta 2.95 3.13 -0.14", "Ta 0.02 6.19 -0.14", "Ta -6.20 0.00 -0.14", "Ta -3.28 -3.23 -0.13"]}}, "as_the_other_functionals_relaxed_it": {"rev-vdW-DF2": {"lattice_longer_by_percent": 0.4, "bond_from_its_C_to_Ta_ang": 2.29}, "vdW-DF2": {"lattice_longer_by_percent": 2.9, "binding": "4 of its C are each bonded to 1 Ta of the surface.", "bond_from_its_C_to_Ta_ang": 2.37, "note": "Relaxed again without the adsorbate, its slab ended 0.05 eV below its first form in this functional, and its energies count from that lower one."}}, "orbital_levels_from_the_vacuum_eV": {"about": "An empty level within 1.2 eV of the vacuum is left out.", "r²SCAN+rVV10": {"free_adsorbate": {"highest_filled": -6.51}}}, "runs_below": "They are those on the slab with its adsorbate, and any that ran out of memory. The references' had like inputs, and are left out with their warnings. The first steps were stopped after six on purpose, which the DFT code can call a failure.", "run_times": ["run in the DFT code that needed more memory, 11 runs: 126 to 517 s each on 8 vCPUs (AMD EPYC, Intel Xeon).", "relaxations with a learned potential, and not DFT (108 atoms): 31 s on one shared H100.", "search for poses with the learned potential PET-MAD-S 1.6.0 and D3 (108 atoms): 1,595 s on 16 vCPUs (AMD EPYC).", "r²SCAN+rVV10 first steps from several poses in the DFT code, 2 runs (108 atoms): 1,933 to 1,944 s each on 16 vCPUs (AMD EPYC, Intel Xeon).", "r²SCAN+rVV10 relaxation (108 atoms): 1,383 s on 16 vCPUs (Intel Xeon).", "r²SCAN+rVV10 single point (108 atoms): 1,199 s on 16 vCPUs (Intel Xeon).", "rev-vdW-DF2 relaxation (108 atoms): 2,091 s on 16 vCPUs (Intel Xeon).", "rev-vdW-DF2 single point (108 atoms): 227 s on 16 vCPUs (AMD EPYC).", "vdW-DF2 relaxation (108 atoms): 1,387 s on 16 vCPUs (Intel Xeon).", "vdW-DF2 single point (108 atoms): 196 s on 16 vCPUs (AMD EPYC)."]}